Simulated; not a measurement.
{"formula": "Y2Co5GaB2", "space_group": "P4/mbm", "property": "plasma frequency and Fermi velocity", "method": {"name": "r²SCAN", "program": "The DFT code and BoltzTraP2 26.3.1", "known_error": "In our tests on 28 metals, its plasma frequencies missed the measured ones by 13% in the median and were mostly too high, most of all in the magnets Fe and FeSn, at 1.7 and 2.6 times the measured."}, "notes": ["BoltzTraP2 interpolated the bands from 1700 irreducible k-points. The sums over the Fermi surface are at 300 K, without spin–orbit coupling. The plasma frequency is Drude's, unscreened. All electrons are taken to have one mean free path λ, which isn't calculated. Correlations that make electrons heavier are left out.", "These are the figures of the magnetic order that is given, and can change much with that order.", "The remaining notes are on the crystal's structure and ground state.", "r²SCAN puts the magnetic metals Cr, Fe and Co too low in energy beside many of their compounds, so one that has been made can seem unstable, most of all where that element is among its competing phases.", "r²SCAN can give a metal moments that are too large, or that the real one lacks, and can choose the wrong order."], "caution": "The crystal's structure or ground state is in some doubt; see the notes after the results.", "values": {"plasma_frequency_eV": 1.79, "rms_fermi_velocity_1e5_m_per_s": 2.24, "resistivity_times_mean_free_path_1e-16_ohm_m2": 38.1, "lowest_plasma_frequency_eV": 1.51, "highest_plasma_frequency_eV": 2.26, "resistivity_times_mean_free_path_along_best_axis_1e-16_ohm_m2": 25.1, "resistivity_times_mean_free_path_along_worst_axis_1e-16_ohm_m2": 51.5, "spin_polarisation_of_current_percent": -9}, "structure": {"cell": {"a": 9.024, "c": 3.013}, "sites": [["Y", "4g", 0.1783, 0.6783, 0], ["Co", "2c", 0, 0.5, 0.5], ["Co", "8j", 0.0679, 0.2276, 0.5], ["Ga", "2a", 0, 0, 0], ["B", "4g", 0.3821, 0.8821, 0]], "relaxed_in": "r²SCAN", "starting_structure": "a calculated one from the Alexandria database"}, "ground_state": {"method": "r²SCAN", "program": "dft", "energy_above_hull_meV_per_atom": 141, "magnetic_order": "ferrimagnetic", "kind_of_order_is_decided_in_this_method": false}, "notes_on_the_results": {"notes": ["The plasma frequency is 1.51 eV in the ab plane and 2.26 along c, with a root mean square of 1.79.", "The resistivity times λ is 51.5 × 10⁻¹⁶ Ω m² in the ab plane and 25.1 along c, with a harmonic mean of 38.1.", "The mean plasma frequency is 1.21 eV for the majority spin and 1.33 eV for the minority spin, which add in squares. In these sums the two spins have 0.16 and 0.15 states per eV and atom, with root-mean-square velocities of 2.10 and 2.38 × 10⁵ m/s. With one relaxation time, the current's spin polarisation is 9%, in favour of the minority spin.", "The remaining notes are on the crystal's structure and ground state.", "The magnetic order is undecided, since the lowest states are too close to rank with confidence."]}, "run_times": {"this_property": ["r²SCAN single point with band energies, 12 runs (20 atoms, 352 k-points, spin-polarised): from 2.8 min (bands at 85 k-points) to 8.5 min (bands at 340 k-points) on 16 vCPUs (Intel Xeon), summing to 59 min.", "BoltzTraP2, band interpolation and Boltzmann transport, 4 runs (20 atoms): from 2 s (17 bands, 85 irreducible k-points) to 21 s (18 bands, 1,700 irreducible k-points) on 4 vCPUs (AMD EPYC), summing to 34 s.", "Together these used 16 vCPU-hours."]}}